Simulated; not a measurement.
{"material": "amorphous Y₀.₇Zr₀.₃O₁.₆₅ on GaN", "family": "amorphous insulators on GaN and silicon carbide", "design": {"channel": "GaN", "host": "Y", "guest": "Zr", "share": 0.3, "nitrogen": 0}, "what": "one periodic stack of partly crystallised Y₀.₇Zr₀.₃O₁.₆₅ and GaN(0001), with two interfaces", "formula": "Ga120Y28Zr12H18N120O75", "method": "Quenched from the melt with the learned potential PET-MAD, and partly relaxed in r²SCAN with the channel's inner planes held. The barriers use this stack's line-up, HSE06 edges for the channel, and dielectric-dependent PBE0 edges for the vibrating glass. The channel is two mirrored halves, whose backs are capped with hydrogen and face each other across a gap.", "check_against_measurements": {"summary": "Barriers for holes were compared with 18 photoemission values from three groups, mostly of simple oxides on GaN. A change of insulator within one group's values was 0.63 eV off, against 1.03 eV for predicting no change, but among the metal oxides alone it was hardly better than predicting no change. Barriers for electrons failed the same check (1.6 eV off, no better than no change), and oxynitrides, the interface's own dipole and the other properties are unchecked.", "properties": {"barrier for holes": {"bar": "missed, with an error in a change of 0.63 eV, where 0.5 was allowed and predicting no change gives 1.03", "least_change_taken_as_resolved": "0.65 eV"}}, "failed": {"barrier for electrons": "an error in a change of 1.63 eV, against a bar of 0.50 and 1.60 for predicting no change"}}, "known_limit": "Against 12 measured cases on GaN and SiC, ten of this method's conduction edges were within about 0.8 eV, as often high as low. MgO's was about 3 eV too low, and that of an oxide of Al and Ti 1.5 eV too high. So a change in the barrier for electrons between insulators was no better than predicting none.", "caveats": ["By our own rule, a cell is partly crystallised if its cations' strongest Bragg peak is over half a perfect crystal's. Glassy ones have 0.15 to 0.4 of it, and some lie between.", "The hybrid's gaps of these glasses can miss those of real films by about 2 eV either way. Silica's is 9.9 eV against a measured 8.9 (Afanas'ev and Stesmans, 2000), and MgO's barriers on GaN are 2.3 eV for holes and 0.1 for electrons, against a measured 1.2 and 2.8 (Supardan and colleagues, 2019)."], "quench_ps": 13.8, "partly_crystallised": true, "strongest_bragg_peak_of_the_cations": 0.649, "barriers_ev": {"electrons": 1.402, "holes": 1.474}, "r2scan_gap_at_one_k_point_ev": 2.363, "largest_force_left_ev_angstrom": 0.112, "structure_from_learned_potential": {"lattice_angstrom": [[9.567, 5.524, 0.0], [-9.567, 5.524, 0.0], [0.0, 0.0, 45.207]], "sites_fractional": [["Ga", 0.0047, 0.4908, 0.6206], ["Ga", 0.1683, 0.832, 0.6211], ["Ga", 0.9999, 0.0006, 0.6215], ["Ga", 0.1668, 0.3289, 0.619], ["Ga", 0.3377, 0.6618, 0.6219], ["Ga", 0.3306, 0.1642, 0.621], ["Ga", 0.5079, 0.501, 0.6209], ["Ga", 0.669, 0.8303, 0.6182], ["Ga", 0.499, 0.9983, 0.6232], ["Ga", 0.6736, 0.3341, 0.6236], ["Ga", 0.8413, 0.6672, 0.6191], ["Ga", 0.8314, 0.1616, 0.6185], ["N", 0.1693, 0.6638, 0.608], ["N", 0.3345, 0.9986, 0.6072], ["N", 0.1668, 0.1634, 0.6058], ["N", 0.338, 0.4966, 0.6068], ["N", 0.5002, 0.8321, 0.6071], ["N", 0.5033, 0.3311, 0.6083], ["N", 0.6719, 0.6638, 0.6056], ["N", 0.8351, 0.9972, 0.6054], ["N", 0.6644, 0.1649, 0.6072], ["N", 0.8392, 0.4979, 0.6071], ["N", 0.0046, 0.8355, 0.6064], ["N", 0.0001, 0.3269, 0.6049], ["Ga", 0.1671, 0.6664, 0.5639], ["Ga", 0.3339, 0.9999, 0.5638], ["Ga", 0.1666, 0.1658, 0.563], ["Ga", 0.3343, 0.4999, 0.5634], ["Ga", 0.4995, 0.8336, 0.5637], ["Ga", 0.5007, 0.3328, 0.5642], ["Ga", 0.6671, 0.6659, 0.5627], ["Ga", 0.8343, 0.9999, 0.5627], ["Ga", 0.6655, 0.1664, 0.5638], ["Ga", 0.8337, 0.4989, 0.5636], ["Ga", 0.0011, 0.8343, 0.5633], ["Ga", 0.0001, 0.3327, 0.5624], ["N", 0.0, 0.5, 0.549], ["N", 0.1667, 0.8333, 0.549], ["N", 0.0, 0.0, 0.549], ["N", 0.1667, 0.3333, 0.549], ["N", 0.3333, 0.6667, 0.549], ["N", 0.3333, 0.1667, 0.549], ["N", 0.5, 0.5, 0.549], ["N", 0.6667, 0.8333, 0.549], ["N", 0.5, 0.0, 0.549], ["N", 0.6667, 0.3333, 0.549], ["N", 0.8333, 0.6667, 0.549], ["N", 0.8333, 0.1667, 0.549], ["Ga", 0.0, 0.5, 0.5057], ["Ga", 0.1667, 0.8333, 0.5057], ["Ga", 0.0, 0.0, 0.5057], ["Ga", 0.1667, 0.3333, 0.5057], ["Ga", 0.3333, 0.6667, 0.5057], ["Ga", 0.3333, 0.1667, 0.5057], ["Ga", 0.5, 0.5, 0.5057], ["Ga", 0.6667, 0.8333, 0.5057], ["Ga", 0.5, 0.0, 0.5057], ["Ga", 0.6667, 0.3333, 0.5057], ["Ga", 0.8333, 0.6667, 0.5057], ["Ga", 0.8333, 0.1667, 0.5057], ["N", 0.1667, 0.6667, 0.4916], ["N", 0.3333, 1.0, 0.4916], ["N", 0.1667, 0.1667, 0.4916], ["N", 0.3333, 0.5, 0.4916], ["N", 0.5, 0.8333, 0.4916], ["N", 0.5, 0.3333, 0.4916], ["N", 0.6667, 0.6667, 0.4916], ["N", 0.8333, 1.0, 0.4916], ["N", 0.6667, 0.1667, 0.4916], ["N", 0.8333, 0.5, 0.4916], ["N", 0.0, 0.8333, 0.4916], ["N", 1.0, 0.3333, 0.4916], ["Ga", 0.1667, 0.6667, 0.4483], ["Ga", 0.3333, 1.0, 0.4483], ["Ga", 0.1667, 0.1667, 0.4483], ["Ga", 0.3333, 0.5, 0.4483], ["Ga", 0.5, 0.8333, 0.4483], ["Ga", 0.5, 0.3333, 0.4483], ["Ga", 0.6667, 0.6667, 0.4483], ["Ga", 0.8333, 1.0, 0.4483], ["Ga", 0.6667, 0.1667, 0.4483], ["Ga", 0.8333, 0.5, 0.4483], ["Ga", 0.0, 0.8333, 0.4483], ["Ga", 1.0, 0.3333, 0.4483], ["N", 0.0, 0.5, 0.4341], ["N", 0.1667, 0.8333, 0.4341], ["N", 0.0, 0.0, 0.4341], ["N", 0.1667, 0.3333, 0.4341], ["N", 0.3333, 0.6667, 0.4341], ["N", 0.3333, 0.1667, 0.4341], ["N", 0.5, 0.5, 0.4341], ["N", 0.6667, 0.8333, 0.4341], ["N", 0.5, 0.0, 0.4341], ["N", 0.6667, 0.3333, 0.4341], ["N", 0.8333, 0.6667, 0.4341], ["N", 0.8333, 0.1667, 0.4341], ["Ga", 0.0, 0.5, 0.3908], ["Ga", 0.1667, 0.8333, 0.3908], ["Ga", 0.0, 0.0, 0.3908], ["Ga", 0.1667, 0.3333, 0.3908], ["Ga", 0.3333, 0.6667, 0.3908], ["Ga", 0.3333, 0.1667, 0.3908], ["Ga", 0.5, 0.5, 0.3908], ["Ga", 0.6667, 0.8333, 0.3908], ["Ga", 0.5, 0.0, 0.3908], ["Ga", 0.6667, 0.3333, 0.3908], ["Ga", 0.8333, 0.6667, 0.3908], ["Ga", 0.8333, 0.1667, 0.3908], ["N", 0.1667, 0.6667, 0.3767], ["N", 0.3333, 1.0, 0.3767], ["N", 0.1667, 0.1667, 0.3767], ["N", 0.3333, 0.5, 0.3767], ["N", 0.5, 0.8333, 0.3767], ["N", 0.5, 0.3333, 0.3767], ["N", 0.6667, 0.6667, 0.3767], ["N", 0.8333, 1.0, 0.3767], ["N", 0.6667, 0.1667, 0.3767], ["N", 0.8333, 0.5, 0.3767], ["N", 0.0, 0.8333, 0.3767], ["N", 1.0, 0.3333, 0.3767], ["H", 0.3333, 1.0, 0.3541], ["H", 0.1667, 0.1667, 0.3541], ["H", 0.3333, 0.5, 0.3541], ["H", 0.5, 0.8333, 0.3541], ["H", 0.6667, 0.6667, 0.3541], ["H", 0.6667, 0.1667, 0.3541], ["H", 0.8333, 0.5, 0.3541], ["H", 0.0, 0.8333, 0.3541], ["H", 1.0, 0.3333, 0.3541], ["Ga", 0.9956, 0.4968, 0.0005], ["Ga", 0.164, 0.8332, 0.0], ["Ga", 0.9979, 0.0037, 0.9985], ["Ga", 0.1658, 0.3351, 0.0015], ["Ga", 0.3279, 0.6688, 0.0021], ["Ga", 0.3268, 0.1642, 0.0002], ["Ga", 0.5013, 0.5013, 0.9995], ["Ga", 0.6659, 0.8311, 0.9991], ["Ga", 0.4981, 0.9968, 0.9979], ["Ga", 0.662, 0.3322, 0.0015], ["Ga", 0.8345, 0.6685, 0.0027], ["Ga", 0.8315, 0.1654, 0.9983], ["N", 0.1595, 0.6661, 0.0149], ["N", 0.333, 0.9986, 0.0134], ["N", 0.1635, 0.167, 0.0145], ["N", 0.3347, 0.5033, 0.0142], ["N", 0.4998, 0.8336, 0.0137], ["N", 0.4936, 0.3318, 0.0141], ["N", 0.6653, 0.6662, 0.0148], ["N", 0.8312, 0.9999, 0.0133], ["N", 0.6639, 0.163, 0.0133], ["N", 0.8298, 0.4982, 0.0151], ["N", 0.0021, 0.8399, 0.0142], ["N", 0.9961, 0.3308, 0.0143], ["Ga", 0.1653, 0.6666, 0.0578], ["Ga", 0.3339, 0.9998, 0.057], ["Ga", 0.1661, 0.1662, 0.0575], ["Ga", 0.3341, 0.5004, 0.0575], ["Ga", 0.5008, 0.8342, 0.0571], ["Ga", 0.4989, 0.3333, 0.0574], ["Ga", 0.666, 0.6667, 0.0576], ["Ga", 0.8335, 0.0003, 0.0567], ["Ga", 0.6665, 0.1655, 0.0568], ["Ga", 0.8331, 0.4996, 0.0579], ["Ga", 0.0011, 0.8352, 0.0574], ["Ga", 0.999, 0.3326, 0.0574], ["N", 0.0, 0.5, 0.0716], ["N", 0.1667, 0.8333, 0.0716], ["N", 0.0, 0.0, 0.0716], ["N", 0.1667, 0.3333, 0.0716], ["N", 0.3333, 0.6667, 0.0716], ["N", 0.3333, 0.1667, 0.0716], ["N", 0.5, 0.5, 0.0716], ["N", 0.6667, 0.8333, 0.0716], ["N", 0.5, 0.0, 0.0716], ["N", 0.6667, 0.3333, 0.0716], ["N", 0.8333, 0.6667, 0.0716], ["N", 0.8333, 0.1667, 0.0716], ["Ga", 0.0, 0.5, 0.1149], ["Ga", 0.1667, 0.8333, 0.1149], ["Ga", 0.0, 0.0, 0.1149], ["Ga", 0.1667, 0.3333, 0.1149], ["Ga", 0.3333, 0.6667, 0.1149], ["Ga", 0.3333, 0.1667, 0.1149], ["Ga", 0.5, 0.5, 0.1149], ["Ga", 0.6667, 0.8333, 0.1149], ["Ga", 0.5, 0.0, 0.1149], ["Ga", 0.6667, 0.3333, 0.1149], ["Ga", 0.8333, 0.6667, 0.1149], ["Ga", 0.8333, 0.1667, 0.1149], ["N", 0.1667, 0.6667, 0.1291], ["N", 0.3333, 1.0, 0.1291], ["N", 0.1667, 0.1667, 0.1291], ["N", 0.3333, 0.5, 0.1291], ["N", 0.5, 0.8333, 0.1291], ["N", 0.5, 0.3333, 0.1291], ["N", 0.6667, 0.6667, 0.1291], ["N", 0.8333, 1.0, 0.1291], ["N", 0.6667, 0.1667, 0.1291], ["N", 0.8333, 0.5, 0.1291], ["N", 0.0, 0.8333, 0.1291], ["N", 1.0, 0.3333, 0.1291], ["Ga", 0.1667, 0.6667, 0.1724], ["Ga", 0.3333, 1.0, 0.1724], ["Ga", 0.1667, 0.1667, 0.1724], ["Ga", 0.3333, 0.5, 0.1724], ["Ga", 0.5, 0.8333, 0.1724], ["Ga", 0.5, 0.3333, 0.1724], ["Ga", 0.6667, 0.6667, 0.1724], ["Ga", 0.8333, 1.0, 0.1724], ["Ga", 0.6667, 0.1667, 0.1724], ["Ga", 0.8333, 0.5, 0.1724], ["Ga", 0.0, 0.8333, 0.1724], ["Ga", 1.0, 0.3333, 0.1724], ["N", 0.0, 0.5, 0.1865], ["N", 0.1667, 0.8333, 0.1865], ["N", 0.0, 0.0, 0.1865], ["N", 0.1667, 0.3333, 0.1865], ["N", 0.3333, 0.6667, 0.1865], ["N", 0.3333, 0.1667, 0.1865], ["N", 0.5, 0.5, 0.1865], ["N", 0.6667, 0.8333, 0.1865], ["N", 0.5, 0.0, 0.1865], ["N", 0.6667, 0.3333, 0.1865], ["N", 0.8333, 0.6667, 0.1865], ["N", 0.8333, 0.1667, 0.1865], ["Ga", 0.0, 0.5, 0.2298], ["Ga", 0.1667, 0.8333, 0.2298], ["Ga", 0.0, 0.0, 0.2298], ["Ga", 0.1667, 0.3333, 0.2298], ["Ga", 0.3333, 0.6667, 0.2298], ["Ga", 0.3333, 0.1667, 0.2298], ["Ga", 0.5, 0.5, 0.2298], ["Ga", 0.6667, 0.8333, 0.2298], ["Ga", 0.5, 0.0, 0.2298], ["Ga", 0.6667, 0.3333, 0.2298], ["Ga", 0.8333, 0.6667, 0.2298], ["Ga", 0.8333, 0.1667, 0.2298], ["N", 0.1667, 0.6667, 0.244], ["N", 0.3333, 1.0, 0.244], ["N", 0.1667, 0.1667, 0.244], ["N", 0.3333, 0.5, 0.244], ["N", 0.5, 0.8333, 0.244], ["N", 0.5, 0.3333, 0.244], ["N", 0.6667, 0.6667, 0.244], ["N", 0.8333, 1.0, 0.244], ["N", 0.6667, 0.1667, 0.244], ["N", 0.8333, 0.5, 0.244], ["N", 0.0, 0.8333, 0.244], ["N", 1.0, 0.3333, 0.244], ["H", 0.3333, 1.0, 0.2665], ["H", 0.1667, 0.1667, 0.2665], ["H", 0.3333, 0.5, 0.2665], ["H", 0.5, 0.8333, 0.2665], ["H", 0.6667, 0.6667, 0.2665], ["H", 0.6667, 0.1667, 0.2665], ["H", 0.8333, 0.5, 0.2665], ["H", 0.0, 0.8333, 0.2665], ["H", 1.0, 0.3333, 0.2665], ["Zr", 0.3168, 0.8137, 0.9299], ["Zr", 0.531, 0.7432, 0.8692], ["O", 0.6891, 0.3495, 0.6645], ["O", 0.1394, 0.2977, 0.7176], ["Y", 0.0338, 0.2231, 0.9274], ["O", 0.5335, 0.5222, 0.6631], ["O", 0.7648, 0.3512, 0.7795], ["O", 0.613, 0.7501, 0.8299], ["Y", 0.8041, 0.3286, 0.9331], ["Y", 0.6603, 0.9686, 0.6872], ["Y", 0.4509, 0.0535, 0.8591], ["O", 0.6437, 0.1542, 0.9062], ["Zr", 0.7824, 0.2229, 0.7493], ["Y", 0.0241, 0.7462, 0.8622], ["Y", 0.4378, 0.0332, 0.7575], ["O", 0.2145, 0.8977, 0.7799], ["O", 0.2265, 0.385, 0.7809], ["O", 0.3836, 0.1854, 0.7796], ["Zr", 0.7056, 0.6801, 0.6841], ["O", 0.4582, 0.9834, 0.8129], ["O", 0.3097, 0.0557, 0.718], ["O", 0.8541, 0.0821, 0.8354], ["O", 0.3824, 0.2039, 0.8413], ["O", 0.6619, 0.2467, 0.8513], ["Y", 0.0419, 0.7535, 0.7512], ["O", 0.7771, 0.5189, 0.9074], ["O", 0.318, 0.9813, 0.908], ["O", 0.1594, 0.8314, 0.957], ["O", 0.1711, 0.8411, 0.6631], ["O", 0.0766, 0.6181, 0.8374], ["O", 0.6424, 0.3161, 0.9614], ["O", 0.5601, 0.5515, 0.7806], ["Y", 0.2682, 0.246, 0.7497], ["O", 0.1016, 0.6654, 0.7161], ["O", 0.2992, 0.6721, 0.9618], ["O", 0.9314, 0.3786, 0.7189], ["O", 0.1563, 0.3225, 0.6597], ["O", 0.152, 0.6774, 0.902], ["O", 0.4808, 0.5016, 0.8597], ["Y", 0.6423, 0.4422, 0.7541], ["O", 0.857, 0.6223, 0.7773], ["Zr", 0.2334, 0.0601, 0.8109], ["Y", 0.3391, 0.5249, 0.938], ["Y", 0.6415, 0.9494, 0.8101], ["O", 0.0194, 0.9146, 0.7238], ["O", 0.2249, 0.4004, 0.8998], ["O", 0.7565, 0.5743, 0.7161], ["Zr", 0.8011, 0.1954, 0.8657], ["O", 0.8064, 0.5545, 0.8366], ["O", 0.2992, 0.1327, 0.9596], ["Zr", 0.1396, 0.9927, 0.9316], ["Zr", 0.0528, 0.2344, 0.8111], ["O", 0.1338, 0.1236, 0.8999], ["O", 0.8353, 0.111, 0.7164], ["Y", 0.5291, 0.7457, 0.7482], ["O", 0.4917, 0.9913, 0.6645], ["O", 0.6094, 0.2285, 0.7316], ["O", 0.4455, 0.2909, 0.8968], ["O", 0.0928, 0.0917, 0.7826], ["Y", 0.2651, 0.7659, 0.8112], ["Zr", 0.2901, 0.2862, 0.8696], ["Y", 0.7634, 0.7092, 0.8067], ["Y", 0.1342, 0.4985, 0.8677], ["O", 0.853, 0.0843, 0.8977], ["O", 0.1751, 0.3525, 0.9613], ["O", 0.6737, 0.8263, 0.9586], ["O", 0.9502, 0.3454, 0.8325], ["O", 0.0097, 0.0081, 0.6623], ["O", 0.3407, 0.6434, 0.6624], ["O", 0.7485, 0.8641, 0.7778], ["Y", 0.4772, 0.1772, 0.9322], ["O", 0.9318, 0.84, 0.8369], ["O", 0.8563, 0.6747, 0.6606], ["O", 0.8237, 0.1443, 0.6593], ["O", 0.3356, 0.5934, 0.7235], ["O", 0.2221, 0.9125, 0.8426], ["O", 0.8537, 0.6868, 0.9627], ["Y", 0.9812, 0.6476, 0.9327], ["O", 0.0843, 0.5899, 0.7801], ["O", 0.3416, 0.6674, 0.8484], ["O", 0.4144, 0.7239, 0.788], ["O", 0.8307, 0.1633, 0.9563], ["Y", 0.6336, 0.4216, 0.8676], ["O", 0.511, 0.5173, 0.958], ["Y", 0.93, 0.9753, 0.8701], ["O", 0.447, 0.7519, 0.9117], ["Y", 0.3031, 0.7742, 0.6914], ["O", 0.6999, 0.8108, 0.7156], ["O", 0.9431, 0.3495, 0.8948], ["O", 0.4742, 0.8872, 0.7226], ["Y", 0.8929, 0.5231, 0.6885], ["O", 0.2103, 0.3814, 0.8394], ["Y", 0.6996, 0.6672, 0.9331], ["Zr", 0.1467, 0.9849, 0.6857], ["O", 0.122, 0.1268, 0.8404], ["O", 0.4477, 0.3698, 0.7198], ["Y", 0.6672, 0.9679, 0.926], ["O", 0.9915, 0.8331, 0.9051], ["O", 0.6435, 0.0389, 0.7665], ["O", 0.4847, 0.9775, 0.9557], ["O", 0.001, 0.4491, 0.661], ["Y", 0.4966, 0.2253, 0.6906], ["Y", 0.4009, 0.5396, 0.8127], ["Y", 0.9012, 0.9986, 0.747], ["O", 0.975, 0.485, 0.96], ["Y", 0.1362, 0.4749, 0.747], ["O", 0.594, 0.9533, 0.8635], ["Y", 0.3353, 0.4569, 0.6878], ["Zr", 0.9836, 0.274, 0.6852], ["O", 0.3121, 0.1567, 0.6622], ["Zr", 0.9089, 0.4913, 0.8078], ["O", 0.6807, 0.822, 0.6585], ["O", 0.9428, 0.2247, 0.7729], ["O", 0.0125, 0.0288, 0.957], ["O", 0.7064, 0.7956, 0.8948]]}, "structure_after_r2scan": {"lattice_angstrom": [[9.567, 5.524, 0.0], [-9.567, 5.524, 0.0], [0.0, 0.0, 45.207]], "sites_fractional": [["Ga", 0.0034, 0.4917, 0.6204], ["Ga", 0.167, 0.8323, 0.6208], ["Ga", 0.9993, 0.0006, 0.6211], ["Ga", 0.1658, 0.3293, 0.6193], ["Ga", 0.3365, 0.6638, 0.6224], ["Ga", 0.33, 0.1644, 0.621], ["Ga", 0.5064, 0.5011, 0.6211], ["Ga", 0.6681, 0.8308, 0.6181], ["Ga", 0.4991, 0.9982, 0.6227], ["Ga", 0.6726, 0.3345, 0.6237], ["Ga", 0.8398, 0.6681, 0.6189], ["Ga", 0.8313, 0.1624, 0.6186], ["N", 0.1685, 0.6645, 0.6078], ["N", 0.334, 0.9991, 0.6071], ["N", 0.1666, 0.1645, 0.6058], ["N", 0.3369, 0.4979, 0.6072], ["N", 0.4995, 0.832, 0.6068], ["N", 0.5025, 0.3315, 0.6083], ["N", 0.6704, 0.6638, 0.6055], ["N", 0.8343, 0.9977, 0.6053], ["N", 0.6646, 0.1658, 0.6072], ["N", 0.8381, 0.4987, 0.6071], ["N", 0.0036, 0.8356, 0.6061], ["N", 0.9997, 0.3276, 0.6049], ["Ga", 0.1671, 0.6665, 0.5639], ["Ga", 0.3338, 0.0001, 0.5638], ["Ga", 0.1666, 0.1662, 0.5631], ["Ga", 0.3341, 0.5001, 0.5637], ["Ga", 0.4993, 0.8335, 0.5636], ["Ga", 0.5006, 0.333, 0.5643], ["Ga", 0.6669, 0.6659, 0.5627], ["Ga", 0.8342, 0.0, 0.5627], ["Ga", 0.6655, 0.1666, 0.5639], ["Ga", 0.8336, 0.4991, 0.5637], ["Ga", 0.0009, 0.8343, 0.5632], ["Ga", 1.0, 0.3327, 0.5625], ["N", 0.0, 0.5, 0.549], ["N", 0.1667, 0.8333, 0.549], ["N", 0.0, 0.0, 0.549], ["N", 0.1667, 0.3333, 0.549], ["N", 0.3333, 0.6667, 0.549], ["N", 0.3333, 0.1667, 0.549], ["N", 0.5, 0.5, 0.549], ["N", 0.6667, 0.8333, 0.549], ["N", 0.5, 0.0, 0.549], ["N", 0.6667, 0.3333, 0.549], ["N", 0.8333, 0.6667, 0.549], ["N", 0.8333, 0.1667, 0.549], ["Ga", 0.0, 0.5, 0.5057], ["Ga", 0.1667, 0.8333, 0.5057], ["Ga", 0.0, 0.0, 0.5057], ["Ga", 0.1667, 0.3333, 0.5057], ["Ga", 0.3333, 0.6667, 0.5057], ["Ga", 0.3333, 0.1667, 0.5057], ["Ga", 0.5, 0.5, 0.5057], ["Ga", 0.6667, 0.8333, 0.5057], ["Ga", 0.5, 0.0, 0.5057], ["Ga", 0.6667, 0.3333, 0.5057], ["Ga", 0.8333, 0.6667, 0.5057], ["Ga", 0.8333, 0.1667, 0.5057], ["N", 0.1667, 0.6667, 0.4916], ["N", 0.3333, 1.0, 0.4916], ["N", 0.1667, 0.1667, 0.4916], ["N", 0.3333, 0.5, 0.4916], ["N", 0.5, 0.8333, 0.4916], ["N", 0.5, 0.3333, 0.4916], ["N", 0.6667, 0.6667, 0.4916], ["N", 0.8333, 1.0, 0.4916], ["N", 0.6667, 0.1667, 0.4916], ["N", 0.8333, 0.5, 0.4916], ["N", 0.0, 0.8333, 0.4916], ["N", 1.0, 0.3333, 0.4916], ["Ga", 0.1667, 0.6667, 0.4483], ["Ga", 0.3333, 1.0, 0.4483], ["Ga", 0.1667, 0.1667, 0.4483], ["Ga", 0.3333, 0.5, 0.4483], ["Ga", 0.5, 0.8333, 0.4483], ["Ga", 0.5, 0.3333, 0.4483], ["Ga", 0.6667, 0.6667, 0.4483], ["Ga", 0.8333, 1.0, 0.4483], ["Ga", 0.6667, 0.1667, 0.4483], ["Ga", 0.8333, 0.5, 0.4483], ["Ga", 0.0, 0.8333, 0.4483], ["Ga", 1.0, 0.3333, 0.4483], ["N", 0.0, 0.5, 0.4341], ["N", 0.1667, 0.8333, 0.4341], ["N", 0.0, 0.0, 0.4341], ["N", 0.1667, 0.3333, 0.4341], ["N", 0.3333, 0.6667, 0.4341], ["N", 0.3333, 0.1667, 0.4341], ["N", 0.5, 0.5, 0.4341], ["N", 0.6667, 0.8333, 0.4341], ["N", 0.5, 0.0, 0.4341], ["N", 0.6667, 0.3333, 0.4341], ["N", 0.8333, 0.6667, 0.4341], ["N", 0.8333, 0.1667, 0.4341], ["Ga", 0.0, 0.5, 0.3908], ["Ga", 0.1667, 0.8333, 0.3908], ["Ga", 0.0, 0.0, 0.3908], ["Ga", 0.1667, 0.3333, 0.3908], ["Ga", 0.3333, 0.6667, 0.3908], ["Ga", 0.3333, 0.1667, 0.3908], ["Ga", 0.5, 0.5, 0.3908], ["Ga", 0.6667, 0.8333, 0.3908], ["Ga", 0.5, 0.0, 0.3908], ["Ga", 0.6667, 0.3333, 0.3908], ["Ga", 0.8333, 0.6667, 0.3908], ["Ga", 0.8333, 0.1667, 0.3908], ["N", 0.1667, 0.6667, 0.3767], ["N", 0.3333, 1.0, 0.3767], ["N", 0.1667, 0.1667, 0.3767], ["N", 0.3333, 0.5, 0.3767], ["N", 0.5, 0.8333, 0.3767], ["N", 0.5, 0.3333, 0.3767], ["N", 0.6667, 0.6667, 0.3767], ["N", 0.8333, 1.0, 0.3767], ["N", 0.6667, 0.1667, 0.3767], ["N", 0.8333, 0.5, 0.3767], ["N", 0.0, 0.8333, 0.3767], ["N", 1.0, 0.3333, 0.3767], ["H", 0.3333, 1.0, 0.3541], ["H", 0.1667, 0.1667, 0.3541], ["H", 0.3333, 0.5, 0.3541], ["H", 0.5, 0.8333, 0.3541], ["H", 0.6667, 0.6667, 0.3541], ["H", 0.6667, 0.1667, 0.3541], ["H", 0.8333, 0.5, 0.3541], ["H", 0.0, 0.8333, 0.3541], ["H", 1.0, 0.3333, 0.3541], ["Ga", 0.9966, 0.5, 0.0004], ["Ga", 0.1645, 0.8359, 0.9999], ["Ga", 0.9989, 0.0062, 0.9982], ["Ga", 0.1666, 0.3376, 0.0012], ["Ga", 0.3285, 0.6714, 0.0022], ["Ga", 0.3276, 0.1665, 1.0], ["Ga", 0.5019, 0.5037, 0.9992], ["Ga", 0.6668, 0.8338, 0.9994], ["Ga", 0.499, 0.9997, 0.998], ["Ga", 0.6627, 0.3347, 0.0014], ["Ga", 0.8351, 0.6708, 0.0026], ["Ga", 0.8327, 0.1683, 0.9983], ["N", 0.1603, 0.6689, 0.0149], ["N", 0.3337, 0.0008, 0.0133], ["N", 0.1643, 0.1693, 0.0144], ["N", 0.3355, 0.5057, 0.0141], ["N", 0.5005, 0.8361, 0.0138], ["N", 0.4942, 0.3342, 0.0139], ["N", 0.6659, 0.6682, 0.0147], ["N", 0.8326, 0.0026, 0.0133], ["N", 0.6649, 0.1657, 0.0133], ["N", 0.8305, 0.5006, 0.0151], ["N", 0.0027, 0.8422, 0.0142], ["N", 0.9972, 0.3338, 0.0142], ["Ga", 0.1652, 0.6669, 0.0578], ["Ga", 0.3339, 0.0, 0.0569], ["Ga", 0.1661, 0.1665, 0.0573], ["Ga", 0.3342, 0.5007, 0.0574], ["Ga", 0.5008, 0.8345, 0.0571], ["Ga", 0.4989, 0.3336, 0.0572], ["Ga", 0.666, 0.6668, 0.0575], ["Ga", 0.8337, 0.0007, 0.0567], ["Ga", 0.6665, 0.1658, 0.0568], ["Ga", 0.8331, 0.4999, 0.0578], ["Ga", 0.0011, 0.8355, 0.0573], ["Ga", 0.9991, 0.3329, 0.0573], ["N", 0.0, 0.5, 0.0716], ["N", 0.1667, 0.8333, 0.0716], ["N", 0.0, 0.0, 0.0716], ["N", 0.1667, 0.3333, 0.0716], ["N", 0.3333, 0.6667, 0.0716], ["N", 0.3333, 0.1667, 0.0716], ["N", 0.5, 0.5, 0.0716], ["N", 0.6667, 0.8333, 0.0716], ["N", 0.5, 0.0, 0.0716], ["N", 0.6667, 0.3333, 0.0716], ["N", 0.8333, 0.6667, 0.0716], ["N", 0.8333, 0.1667, 0.0716], ["Ga", 0.0, 0.5, 0.1149], ["Ga", 0.1667, 0.8333, 0.1149], ["Ga", 0.0, 0.0, 0.1149], ["Ga", 0.1667, 0.3333, 0.1149], ["Ga", 0.3333, 0.6667, 0.1149], ["Ga", 0.3333, 0.1667, 0.1149], ["Ga", 0.5, 0.5, 0.1149], ["Ga", 0.6667, 0.8333, 0.1149], ["Ga", 0.5, 0.0, 0.1149], ["Ga", 0.6667, 0.3333, 0.1149], ["Ga", 0.8333, 0.6667, 0.1149], ["Ga", 0.8333, 0.1667, 0.1149], ["N", 0.1667, 0.6667, 0.1291], ["N", 0.3333, 1.0, 0.1291], ["N", 0.1667, 0.1667, 0.1291], ["N", 0.3333, 0.5, 0.1291], ["N", 0.5, 0.8333, 0.1291], ["N", 0.5, 0.3333, 0.1291], ["N", 0.6667, 0.6667, 0.1291], ["N", 0.8333, 1.0, 0.1291], ["N", 0.6667, 0.1667, 0.1291], ["N", 0.8333, 0.5, 0.1291], ["N", 0.0, 0.8333, 0.1291], ["N", 1.0, 0.3333, 0.1291], ["Ga", 0.1667, 0.6667, 0.1724], ["Ga", 0.3333, 1.0, 0.1724], ["Ga", 0.1667, 0.1667, 0.1724], ["Ga", 0.3333, 0.5, 0.1724], ["Ga", 0.5, 0.8333, 0.1724], ["Ga", 0.5, 0.3333, 0.1724], ["Ga", 0.6667, 0.6667, 0.1724], ["Ga", 0.8333, 1.0, 0.1724], ["Ga", 0.6667, 0.1667, 0.1724], ["Ga", 0.8333, 0.5, 0.1724], ["Ga", 0.0, 0.8333, 0.1724], ["Ga", 1.0, 0.3333, 0.1724], ["N", 0.0, 0.5, 0.1865], ["N", 0.1667, 0.8333, 0.1865], ["N", 0.0, 0.0, 0.1865], ["N", 0.1667, 0.3333, 0.1865], ["N", 0.3333, 0.6667, 0.1865], ["N", 0.3333, 0.1667, 0.1865], ["N", 0.5, 0.5, 0.1865], ["N", 0.6667, 0.8333, 0.1865], ["N", 0.5, 0.0, 0.1865], ["N", 0.6667, 0.3333, 0.1865], ["N", 0.8333, 0.6667, 0.1865], ["N", 0.8333, 0.1667, 0.1865], ["Ga", 0.0, 0.5, 0.2298], ["Ga", 0.1667, 0.8333, 0.2298], ["Ga", 0.0, 0.0, 0.2298], ["Ga", 0.1667, 0.3333, 0.2298], ["Ga", 0.3333, 0.6667, 0.2298], ["Ga", 0.3333, 0.1667, 0.2298], ["Ga", 0.5, 0.5, 0.2298], ["Ga", 0.6667, 0.8333, 0.2298], ["Ga", 0.5, 0.0, 0.2298], ["Ga", 0.6667, 0.3333, 0.2298], ["Ga", 0.8333, 0.6667, 0.2298], ["Ga", 0.8333, 0.1667, 0.2298], ["N", 0.1667, 0.6667, 0.244], ["N", 0.3333, 1.0, 0.244], ["N", 0.1667, 0.1667, 0.244], ["N", 0.3333, 0.5, 0.244], ["N", 0.5, 0.8333, 0.244], ["N", 0.5, 0.3333, 0.244], ["N", 0.6667, 0.6667, 0.244], ["N", 0.8333, 1.0, 0.244], ["N", 0.6667, 0.1667, 0.244], ["N", 0.8333, 0.5, 0.244], ["N", 0.0, 0.8333, 0.244], ["N", 1.0, 0.3333, 0.244], ["H", 0.3333, 1.0, 0.2665], ["H", 0.1667, 0.1667, 0.2665], ["H", 0.3333, 0.5, 0.2665], ["H", 0.5, 0.8333, 0.2665], ["H", 0.6667, 0.6667, 0.2665], ["H", 0.6667, 0.1667, 0.2665], ["H", 0.8333, 0.5, 0.2665], ["H", 0.0, 0.8333, 0.2665], ["H", 1.0, 0.3333, 0.2665], ["Zr", 0.3179, 0.8208, 0.9303], ["Zr", 0.5335, 0.7616, 0.8697], ["O", 0.6866, 0.3507, 0.6644], ["O", 0.138, 0.3108, 0.7183], ["Y", 0.0357, 0.2305, 0.9268], ["O", 0.5294, 0.5228, 0.6631], ["O", 0.7669, 0.3615, 0.7794], ["O", 0.6136, 0.7582, 0.8306], ["Y", 0.8073, 0.3371, 0.9333], ["Y", 0.6624, 0.9703, 0.6873], ["Y", 0.4478, 0.0685, 0.8589], ["O", 0.6483, 0.1622, 0.9066], ["Zr", 0.781, 0.2302, 0.7493], ["Y", 0.0227, 0.7553, 0.8618], ["Y", 0.4364, 0.0393, 0.7569], ["O", 0.2116, 0.9054, 0.78], ["O", 0.2222, 0.4069, 0.7821], ["O", 0.3773, 0.1908, 0.7776], ["Zr", 0.7024, 0.6811, 0.684], ["O", 0.4561, 0.9963, 0.813], ["O", 0.3174, 0.0283, 0.7141], ["O", 0.8525, 0.0913, 0.8353], ["O", 0.3791, 0.2132, 0.8388], ["O", 0.662, 0.2579, 0.8518], ["Y", 0.0415, 0.7621, 0.7511], ["O", 0.7772, 0.526, 0.9077], ["O", 0.318, 0.9867, 0.9084], ["O", 0.1602, 0.8375, 0.9571], ["O", 0.1651, 0.8388, 0.6625], ["O", 0.0774, 0.6277, 0.8377], ["O", 0.6441, 0.3221, 0.9614], ["O", 0.5526, 0.5553, 0.7802], ["Y", 0.2722, 0.2798, 0.7526], ["O", 0.1038, 0.6706, 0.7166], ["O", 0.3022, 0.6788, 0.962], ["O", 0.9268, 0.3849, 0.7185], ["O", 0.1541, 0.3249, 0.66], ["O", 0.155, 0.6826, 0.9027], ["O", 0.4768, 0.5022, 0.8595], ["Y", 0.6419, 0.4481, 0.7543], ["O", 0.8548, 0.631, 0.7771], ["Zr", 0.23, 0.0684, 0.8099], ["Y", 0.3391, 0.5316, 0.9378], ["Y", 0.6364, 0.9564, 0.8098], ["O", 0.026, 0.9275, 0.7242], ["O", 0.2256, 0.4071, 0.8998], ["O", 0.7557, 0.5765, 0.7158], ["Zr", 0.7981, 0.2023, 0.8661], ["O", 0.807, 0.5658, 0.8365], ["O", 0.3027, 0.1401, 0.9593], ["Zr", 0.1428, 0.001, 0.931], ["Zr", 0.0488, 0.2463, 0.8117], ["O", 0.1352, 0.131, 0.8996], ["O", 0.8359, 0.1178, 0.7166], ["Y", 0.5327, 0.7525, 0.7488], ["O", 0.4928, 0.9886, 0.6636], ["O", 0.6069, 0.2364, 0.7322], ["O", 0.4461, 0.2844, 0.8943], ["O", 0.0944, 0.1093, 0.7825], ["Y", 0.2655, 0.7777, 0.8116], ["Zr", 0.2906, 0.2944, 0.8686], ["Y", 0.7619, 0.7177, 0.8066], ["Y", 0.1343, 0.5075, 0.8681], ["O", 0.8539, 0.0908, 0.8976], ["O", 0.177, 0.3581, 0.9611], ["O", 0.6757, 0.8331, 0.9589], ["O", 0.9483, 0.3554, 0.8328], ["O", 0.0083, 0.0056, 0.6616], ["O", 0.3374, 0.6505, 0.663], ["O", 0.7489, 0.8731, 0.7778], ["Y", 0.4804, 0.1835, 0.9318], ["O", 0.9348, 0.8512, 0.8356], ["O", 0.852, 0.6763, 0.6603], ["O", 0.825, 0.1465, 0.6592], ["O", 0.3391, 0.5983, 0.7246], ["O", 0.2202, 0.9225, 0.8426], ["O", 0.8528, 0.691, 0.9627], ["Y", 0.9822, 0.6556, 0.9324], ["O", 0.0837, 0.6021, 0.7803], ["O", 0.3432, 0.6778, 0.849], ["O", 0.424, 0.7448, 0.7891], ["O", 0.8336, 0.1706, 0.9565], ["Y", 0.6358, 0.4334, 0.8677], ["O", 0.5112, 0.5234, 0.9577], ["Y", 0.9322, 0.9857, 0.8692], ["O", 0.451, 0.7629, 0.9123], ["Y", 0.3099, 0.7932, 0.6919], ["O", 0.7021, 0.8138, 0.7155], ["O", 0.9435, 0.3562, 0.895], ["O", 0.4844, 0.8935, 0.7224], ["Y", 0.8957, 0.5316, 0.6883], ["O", 0.2091, 0.3919, 0.8396], ["Y", 0.7005, 0.6748, 0.933], ["Zr", 0.1469, 0.9859, 0.6852], ["O", 0.1199, 0.1375, 0.8404], ["O", 0.4422, 0.3713, 0.7194], ["Y", 0.6711, 0.9774, 0.927], ["O", 0.9931, 0.8404, 0.905], ["O", 0.642, 0.0483, 0.7667], ["O", 0.4882, 0.9857, 0.9558], ["O", 0.9976, 0.4515, 0.6606], ["Y", 0.4954, 0.2309, 0.691], ["Y", 0.4011, 0.5535, 0.8139], ["Y", 0.9066, 0.0112, 0.7477], ["O", 0.9773, 0.4939, 0.96], ["Y", 0.1328, 0.4912, 0.746], ["O", 0.594, 0.9667, 0.8631], ["Y", 0.3325, 0.4642, 0.6879], ["Zr", 0.9815, 0.2794, 0.6854], ["O", 0.3107, 0.158, 0.6622], ["Zr", 0.9096, 0.5018, 0.8079], ["O", 0.6779, 0.8217, 0.6583], ["O", 0.9415, 0.2345, 0.7729], ["O", 0.0144, 0.0338, 0.9568], ["O", 0.7065, 0.8029, 0.8946]]}, "definitions": "The barrier for holes is the channel's valence edge less the insulator's, and that for electrons is the insulator's conduction edge less the channel's. By our own rule, the glass's valence edge passes over one filled level for every 20 anions, which in oxides usually puts it 0.2 to 0.7 eV under the highest, and with nitrogen can put it further. Its conduction edge passes over up to as many empty levels that are spread over fewer than ten atoms.", "run_times": ["r²SCAN and HSE06 on the channel's crystal (4 atoms): 11 s on 16 vCPUs (Intel Xeon).", "melt, quench and vibrations of the glass with PET-MAD, 6 runs (98 atoms): 1,967 to 2,085 s each on 4 vCPUs (AMD EPYC).", "r²SCAN relaxation of the glass in the DFT code, 6 runs (98 atoms): 103 to 769 s each on 16 vCPUs (AMD EPYC, Intel Xeon).", "levels of the glass in the DFT code, once with HSE06 and twice with dielectric-dependent PBE0, 6 runs (98 atoms): 238 to 758 s each on 16 vCPUs (AMD EPYC, Intel Xeon).", "melt and quench of the insulator on the channel with PET-MAD, 10 runs (283 atoms): 1,321 to 1,735 s each on 16 vCPUs (AMD EPYC).", "r²SCAN relaxation of the stack in the DFT code, 10 runs (373 atoms): 359 to 1,157 s each on 16 vCPUs (AMD EPYC, Intel Xeon)."]}